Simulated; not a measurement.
{"material": "amorphous Si₂N₂O", "defect": "Mn in place of Si", "method": "These results are calculated by density functional theory, in the hybrid HSE06 unless a key names another functional. The film is modelled by 6 periodic cells, with no surface, which were chosen from 32 for a low energy, a wide gap and few dangling bonds. First the learned potential PET-MAD-S 1.6 quenched 1 from the melt at about 60 K/ps, with springs to keep hot anions from pairing; learned NEP potentials quenched 5 from the melt at about 4 K/ps and a chosen density, with springs against gas molecules, and the learned PET-MAD-S 1.6 annealed those. r²SCAN then aged each by keeping whichever of over 100 local disturbances lowered it, and r²SCAN+rVV10 relaxed it to zero stress. Plain r²SCAN then relaxed its atoms once more. Each site is a random Si atom of a cell. The film only relaxes about the defect, and isn't melted or annealed with it, so an impurity that was there during growth may be bonded otherwise. Our plane-wave PAW DFT code relaxed each charge at fixed volume and spin, first in r²SCAN (500 eV) from distorted starts and from the neighbouring charges' structures, and then in HSE06 (450 eV) from the best of those, at the k-point (¼, ¼, ¼), with Γ too for the band edges. Spin–orbit coupling and zero-point motion are left out. Charged cells have Kumagai and Oba's correction, and vertical levels that of Gake et al., both in our own code, with the film's dielectric constants from perturbation theory in r²SCAN, at Γ in one to three of its cells.", "known_error": "In our tests, mostly on vacancies, H and main-group guests in oxides and nitrides, a site's thermodynamic level in HSE06 moved by 0.05 eV in VASP at the same structures (root mean square), by 0.2 in a cell four times as large, and by 0.2 with 60% more starts, which moved a mean of six sites by 0.1. Most hardly moved, and a few by 1 eV or more. Those starts moved HSE06's vertical levels by 0.4 eV, and formation energies in both HSE06 and r²SCAN by 0.2, apart from two sites in Si₃N₄. Where we compared them, HSE06's gaps of such cells lay from about 1.5 eV under measured ones (SiO₂ and AlN) to about 1 over (Nb₂O₅), so whether a level near an edge is in a real film's gap isn't settled.", "check_against_measurements": "We found no measured level of an identified defect in an amorphous nitride. In HSE06, eleven vertical levels in amorphous oxides were 0.9 eV from measured absorption, photoemission and detrapping energies (root mean square), which misses our bar of 0.6, though an absorption also has the attraction that these leave out. The error in a change was 1.2 eV, against 2.1 for predicting none. HSE06's thermodynamic levels in two silicate glasses failed against redox potentials in melts: under 80% of pairs were in order, and changes were worse than predicting none. A melt compensates each charge and these cells don't, and the errors follow the defect's charge, by about 1 eV for each unit.", "definitions": "A level is the Fermi level at which two relaxed charges are equal in energy, whatever barrier lies between them. A vertical level keeps the atoms of its first charge, and has no attraction between electron and hole. Each method's edges are its own highest filled and lowest empty levels of the same cell with nothing added. They can be tail states, and they and the film's own traps can lie on the miscoordinated atoms that a fast quench leaves. U is the level at which a charge gains an electron less that at which it loses one. It is given only at sites where every carrier is on or beside the defect, and the spin on the Mn changes in both steps with no bond between anions made or broken, so its mean needn't be the difference of the mean levels. A carrier counts as spread if under about half of it lies in a sphere of 15 atoms' volume. So small a cell can't hold a shallow, hydrogen-like state. A state with no unpaired electron is spin-restricted. Each method has its own state of each charge, which is the lowest that it found, except that one with a spread carrier has to be 0.7 eV lower to count, and one with a carrier trapped elsewhere 0.5 eV. Charges that weren't tried can be lower, as the film itself can trap further carriers. A bond is any contact within 0.45 Å of the covalent radii's sum that no third atom bridges at over 80°. Formation energies have the Fermi level at the method's own valence edge, and exchange atoms with δ-Mn and Si. They leave out what the glass itself gained, where undoing the defect shows a gain. If the Mn held all the change, its formal valence would be the charge plus 4. An atom's spin or share is that in its Voronoi cell.", "charges_tried": ["+1", "0", "−1", "−2"], "site": "1 of 6", "place_angstrom": [-0.01, 8.1, 9.4], "bonds_of_the_Si_that_was_there_in_r2scan": "N at 1.72, N at 1.75, N at 1.77, N at 1.77 Å", "the_host_cells_atoms_by_number_of_bonds_in_r2scan": {"N": {"3": 44}, "O": {"2": 22}, "Si": {"4": 44}}, "structure_before_relaxing_made_from_the_r2scan_host": {"lattice_angstrom": [[11.022, -0.137, 0.061], [-0.137, 10.921, 0.035], [0.061, 0.035, 10.791]], "positions_angstrom": {"N1": [3.45, 0.89, 3.95], "N2": [7.99, 3.3, 9.17], "N3": [1.53, 9.65, 4.34], "N4": [6.12, 5.06, 7.89], "N5": [3.49, 0.44, 9.02], "N6": [10.26, 2.83, 3.14], "N7": [5.55, 7.4, 6.23], "N8": [6.37, 1.04, 4.39], "N9": [5.03, 4.61, 10.49], "N10": [3.64, 9.05, 10.58], "N11": [4.93, 0.68, 6.58], "N12": [4.88, 2.7, 8.5], "N13": [4.54, 2.79, 2.05], "N14": [6.62, 2.12, 0.44], "N15": [1.38, 8.79, 1.58], "N16": [0.16, 9.2, 6.72], "N17": [6.08, 4.74, 2.17], "N18": [4.64, 6.94, 9.14], "N19": [0.5, 1.02, 10.42], "N20": [4.67, 9.4, 4.94], "N21": [1.73, 7.89, 9.53], "N22": [10.86, 1.03, 7.78], "N23": [0.22, 6.28, 5.93], "N24": [6.95, 2.76, 6.6], "N25": [2.53, 2.38, 7.16], "N26": [7.3, 9.43, 4.46], "N27": [10.36, 9.59, 9.31], "N28": [8.84, 5.11, 7.34], "N29": [10.56, 7.89, 3.03], "N30": [3.05, 0.75, 0.91], "N31": [2.53, 7.8, 6.18], "N32": [8.3, 6.75, 2.13], "N33": [10.37, 7.36, 0.24], "N34": [9.1, 0.98, 10.05], "N35": [9.21, 7.87, 5.26], "N36": [0.75, 1.43, 5.12], "N37": [8.6, 5.72, 10.04], "N38": [2.05, 6.96, 3.7], "N39": [0.64, 3.85, 7.04], "N40": [9.26, 0.19, 4.24], "N41": [9.79, 4.44, 0.94], "N42": [3.1, 6.57, 0.95], "N43": [4.09, 9.12, 7.78], "N44": [10.11, 7.2, 8.21], "O45": [8.88, 10.09, 6.84], "O46": [9.87, 9.85, 1.2], "O47": [10.54, 3.34, 9.5], "O48": [2.37, 10.61, 6.56], "O49": [6.84, 0.93, 8.58], "O50": [6.06, 7.17, 3.55], "O51": [3.49, 4.93, 3.18], "O52": [5.25, 3.57, 4.64], "O53": [3.29, 4.76, 8.22], "O54": [2.64, 5.07, 5.75], "O55": [0.96, 5.16, 2.22], "O56": [7.74, 3.3, 3.99], "O57": [2.48, 2.73, 9.91], "O58": [1.22, 2.88, 1.32], "O59": [0.76, 0.7, 2.84], "O60": [7.61, 0.08, 2.02], "O61": [5.17, 0.2, 2.26], "O62": [9.73, 3.52, 5.61], "O63": [5.55, 10.76, 10.72], "O64": [5.86, 6.99, 0.84], "O65": [9.43, 5.41, 3.97], "O66": [7.38, 7.38, 8.23], "Si67": [5.92, 6.76, 7.84], "Si68": [9.25, 3.81, 4.11], "Si69": [10.39, 4.69, 6.56], "Si70": [5.65, 3.52, 0.91], "Si71": [5.9, 1.73, 7.52], "Si72": [6.59, 2.67, 4.93], "Si73": [6.59, 6.4, 2.18], "Si74": [6.31, 0.56, 1.16], "Si75": [4.82, 4.06, 3.15], "Si76": [1.79, 0.45, 4.12], "Si77": [10.37, 7.54, 6.53], "Si78": [3.89, 10.71, 10.58], "Si79": [7.62, 0.06, 3.66], "Si80": [3.29, 2.1, 8.67], "Si81": [8.79, 9.6, 5.28], "Si82": [3.92, 1.23, 2.32], "Si83": [9.26, 6.14, 0.75], "Si84": [4.81, 4.37, 8.78], "Si85": [4.87, 0.24, 4.88], "Si86": [9.22, 4.12, 10.12], "Si87": [6.03, 8.3, 4.73], "Si88": [10.08, 10.69, 10.61], "Si89": [1.87, 6.44, 5.35], "Si90": [4.15, 8.36, 6.25], "Si91": [1.65, 9.28, 5.99], "Si92": [9.28, 7.0, 3.66], "Si93": [0.86, 2.12, 6.69], "Si94": [7.5, 4.04, 7.65], "Si95": [10.61, 1.26, 3.86], "Si96": [2.34, 4.12, 7.06], "Si97": [3.67, 10.72, 7.55], "Si98": [4.69, 6.29, 10.82], "Si99": [10.53, 1.73, 9.34], "Si100": [10.69, 8.48, 1.47], "Si101": [2.33, 8.04, 0.41], "Si102": [8.66, 6.42, 8.5], "Si103": [7.6, 1.76, 9.76], "Si104": [0.05, 3.86, 1.82], "Si105": [10.28, 10.24, 7.7], "Si106": [1.23, 8.39, 3.25], "Si107": [1.76, 1.75, 0.3], "Si108": [2.42, 5.86, 2.42], "Si109": [3.47, 8.23, 9.07], "Mn110": [-0.01, 8.1, 9.4]}}, "gap_in_hse06_ev": 5.14, "gap_in_r2scan_ev": 4.16, "levels": [{"charges": "+1/0", "above_valence_edge_in_hse06_ev": 0.62, "below_conduction_edge_in_hse06_ev": 4.52, "above_valence_edge_in_r2scan_ev": 0.34, "notes_on_hse06": ["Here the spin changes on the atoms beside the Mn, and hardly on the Mn itself."]}, {"charges": "0/−1", "above_valence_edge_in_hse06_ev": 1.78, "below_conduction_edge_in_hse06_ev": 3.36, "above_valence_edge_in_r2scan_ev": 1.61}, {"charges": "−1/−2", "above_valence_edge_in_hse06_ev": 3.37, "below_conduction_edge_in_hse06_ev": 1.77, "above_valence_edge_in_r2scan_ev": 3.04}], "vertical_levels": [{"from_charge": "+1", "to_charge": "0", "above_valence_edge_in_hse06_ev": 1.45, "below_conduction_edge_in_hse06_ev": 3.68}, {"from_charge": "0", "to_charge": "+1", "above_valence_edge_in_hse06_ev": -0.1, "below_conduction_edge_in_hse06_ev": 5.24, "notes_on_hse06": ["Here it lies within the valence band."]}, {"from_charge": "0", "to_charge": "−1", "above_valence_edge_in_hse06_ev": 2.79, "below_conduction_edge_in_hse06_ev": 2.35}, {"from_charge": "−1", "to_charge": "0", "above_valence_edge_in_hse06_ev": 0.97, "below_conduction_edge_in_hse06_ev": 4.16}, {"from_charge": "−1", "to_charge": "−2", "above_valence_edge_in_hse06_ev": 4.26, "below_conduction_edge_in_hse06_ev": 0.87}, {"from_charge": "−2", "to_charge": "−1", "above_valence_edge_in_hse06_ev": 2.52, "below_conduction_edge_in_hse06_ev": 2.62}], "u_by_charge_in_hse06_ev": {"−1": 1.59}, "states_in_hse06": [{"charge": "+1", "unpaired_electrons": 2, "carriers": "on or beside the defect", "lowest_of_the_charges_tried_at_fermi_levels": "below 0.62 eV", "formation_energy_in_r2scan_ev": 2.64, "correction_included_in_hse06_ev": 0.29, "bonds_of_the_added_Mn": "N at 1.78, N at 1.85, N at 1.93, N at 1.95, N at 2.35 Å", "atoms_with_most_spin": [{"atom": "Mn110", "spin": 2.98}, {"atom": "N21", "spin": -0.46, "from_the_added_atom_angstrom": 2.0, "bonds": "Si at 1.78, Si at 1.79, Mn at 1.95 Å"}, {"atom": "N10", "spin": -0.35, "from_the_added_atom_angstrom": 4.0, "bonds": "Si at 1.71, Si at 1.72, Si at 1.74 Å"}], "other_minima": [{"uncorrected_energy_over_this_in_hse06_ev": 0.15, "unpaired_electrons": 4}], "unpaired_electrons_tried_in_either_method": [0, 2, 4], "starts": {"HSE06": 2, "r²SCAN": 17}, "largest_force_ev_per_angstrom": 0.021, "relaxed_positions_of_atoms_that_moved_over_0.15_angstrom": {"N3": [1.39, 9.62, 4.44], "N16": [0.23, 9.11, 6.99], "N21": [1.94, 8.06, 9.6], "N27": [10.14, 9.68, 9.29], "N44": [9.95, 7.22, 8.14], "Si109": [3.64, 8.25, 9.09], "Mn110": [0.05, 8.21, 9.16]}}, {"charge": "0", "unpaired_electrons": 3, "carriers": "on or beside the defect", "lowest_of_the_charges_tried_at_fermi_levels": "above 0.62 eV and below 1.78 eV", "formation_energy_in_r2scan_ev": 2.98, "bonds_of_the_added_Mn": "N at 1.83, N at 1.85, N at 1.90, N at 1.94, N at 2.49 Å", "atoms_with_most_spin": [{"atom": "Mn110", "spin": 3.04}], "other_minima": [{"uncorrected_energy_over_this_in_hse06_ev": 0.59, "unpaired_electrons": 5}], "unpaired_electrons_tried_in_either_method": [1, 3, 5], "starts": {"HSE06": 2, "r²SCAN": 16}, "largest_force_ev_per_angstrom": 0.049, "relaxed_positions_of_atoms_that_moved_over_0.15_angstrom": {"N16": [0.23, 9.14, 6.92], "N21": [1.9, 7.87, 9.57], "N27": [10.13, 9.66, 9.28], "N44": [9.97, 7.23, 8.13], "Mn110": [0.12, 8.18, 9.21]}}, {"charge": "−1", "unpaired_electrons": 4, "carriers": "on or beside the defect", "lowest_of_the_charges_tried_at_fermi_levels": "above 1.78 eV and below 3.37 eV", "formation_energy_in_r2scan_ev": 4.58, "correction_included_in_hse06_ev": 0.22, "bonds_of_the_added_Mn": "N at 1.86, N at 1.91, N at 1.92, N at 2.06 Å", "atoms_with_most_spin": [{"atom": "Mn110", "spin": 3.79}], "unpaired_electrons_tried_in_either_method": [0, 2, 4], "starts": {"HSE06": 1, "r²SCAN": 15}, "largest_force_ev_per_angstrom": 0.044, "relaxed_positions_of_atoms_that_moved_over_0.15_angstrom": {"N21": [1.98, 7.79, 9.54], "N27": [10.18, 9.66, 9.22], "N33": [10.41, 7.25, 0.35], "N44": [10.01, 7.24, 8.07], "Si109": [3.61, 8.22, 9.13], "Mn110": [0.13, 8.14, 9.27]}}, {"charge": "−2", "unpaired_electrons": 5, "carriers": "on or beside the defect", "lowest_of_the_charges_tried_at_fermi_levels": "above 3.37 eV", "formation_energy_in_r2scan_ev": 7.62, "correction_included_in_hse06_ev": 0.99, "bonds_of_the_added_Mn": "N at 1.96, N at 1.98, N at 2.07, N at 2.08 Å", "atoms_with_most_spin": [{"atom": "Mn110", "spin": 4.51}], "unpaired_electrons_tried_in_either_method": [1, 3, 5], "starts": {"HSE06": 1, "r²SCAN": 14}, "largest_force_ev_per_angstrom": 0.012, "relaxed_positions_of_atoms_that_moved_over_0.15_angstrom": {"N10": [3.79, 9.07, 10.68], "N16": [0.06, 9.28, 6.58], "N21": [2.09, 7.69, 9.56], "N27": [10.07, 9.71, 9.2], "N33": [10.42, 7.22, 0.39], "N34": [9.1, 1.09, 10.16], "N44": [10.02, 7.18, 8.01], "O45": [8.77, 10.13, 6.74], "Si105": [10.14, 10.27, 7.65], "Si109": [3.64, 8.21, 9.15], "Mn110": [0.17, 8.11, 9.31]}}]}